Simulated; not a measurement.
{"formula": "ZrNbMo2", "space_group": "P4/mmm", "property": "orbital make-up of the electronic states", "method": {"name": "r²SCAN, with Löwdin's projections of the states", "program": "our DFT code", "known_error": "In our tests on 61 crystals, our DFT code and VASP agreed within 0.05 eV on a centre and 1 point on a share nine times in ten, but another choice of orbitals often changes a share by 10 to 60% of itself, and typically moves a centre by 0.1 eV, or by 0.3 for an early metal's d and 0.7 for a metal's p."}, "notes": ["Our DFT code projects the states on free atoms' orbitals, made orthogonal by Löwdin's method, and our own script averages over energy, so counts and shares are approximate.", "A shell's centre is the mean energy of the middle 80% of its filled states, over all its element's atoms, and its marks are the means around their 10% and 90% points. Its count includes its share of the bonds, so a formally empty shell has one too.", "Energies are from the Fermi level, and states are counted down to −17 eV. A shell may have gaps between its marks, so its centre is a mean and needn't be a level. Weight in a distant band can pull a mark far out, and the centre too.", "Densities of states are of both spins, and are converged to about 5%, except beside narrow peaks and in dips. Those at the Fermi level are averaged over about 0.1 eV, so beside a steep edge they take in its tail.", "The rest of the states lies in shells that aren't named, such as most elements' outer s, or in no orbital, as between the atoms. Most metals' empty p shells aren't projected on, so their neighbours' counts and shares take in part of that weight."], "structure": {"cell": {"a": 3.256, "c": 6.636}, "sites": [["Zr", "1a", 0, 0, 0], ["Nb", "1b", 0, 0, 0.5], ["Mo", "2h", 0.5, 0.5, 0.2638]], "relaxed_in": "r²SCAN", "starting_structure": "a calculated one from the Alexandria database"}, "values": {"filled_shells": {"Zr 4d": {"electrons_per_atom": 3.0, "centre_eV": -1.65, "lower_mark_eV": -3.3, "upper_mark_eV": -0.3}, "Nb 4d": {"electrons_per_atom": 4.2, "centre_eV": -2.0, "lower_mark_eV": -3.5, "upper_mark_eV": -0.4}, "Mo 4d": {"electrons_per_atom": 5.3, "centre_eV": -1.69, "lower_mark_eV": -3.3, "upper_mark_eV": -0.3}}, "states_at_the_fermi_level_per_eV_per_atom": 1.07, "mean_states_per_eV_per_atom_in_ranges_from_the_fermi_level": {"−1.5 to 0 eV": 1.39, "−0.3 to 0 eV": 1.52, "0 to 0.3 eV": 0.8, "0 to 1.5 eV": 0.54}, "shares_at_the_fermi_level_percent": {"Mo 4d": 54, "Zr 4d": 17, "Nb 4d": 14, "the rest": 15}, "states_at_the_fermi_level_per_eV_per_atom_of_its_element": {"Zr 4d": 0.74, "Nb 4d": 0.61, "Mo 4d": 1.16}}, "ground_state": {"method": "r²SCAN", "program": "our DFT code", "energy_above_hull_meV_per_atom": 109, "magnetic_order": "none"}, "notes_on_the_results": {"notes": ["Within 1.5 eV of the Fermi level the density of states, per eV and atom and averaged over about 0.1 eV, is highest (1.78) at −0.40 eV. It stays above half of that from −2.08 to +0.08 eV, which reaches beyond those 1.5 eV. Within 1.5 eV of the Fermi level it is lowest (0.25) at +1.25 eV."]}, "run_times": {"this_property": ["Our DFT code, r²SCAN single point with density of states (4 atoms, 726 k-points, 4,000-point k-mesh for the density of states): 16 s on 4 vCPUs (AMD EPYC)."]}}